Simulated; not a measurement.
{"conductor": "NiSi2 (fluorite)", "space_group": "Fm-3m (225)", "shape": "a free-standing (111) film with both faces ending in Si that, as cut, lies 0.78 Å above the next layer, of Ni", "atoms_in_the_bare_cut's_repeat": "Ni2Si4", "cover_on_the_upper_face": "N", "nominal_thickness_nm_at_r²SCAN's_lattice": 0.62, "series": ["The (111) films of NiSi2 (fluorite) with both faces ending in Si that, as cut, lies 0.78 Å above the next layer, of Ni, with N on the upper face", "Covers on the 0.62 nm (111) film of NiSi2 (fluorite) with both faces ending in Si that, as cut, lies 0.78 Å above the next layer, of Ni"], "about": "The ballistic conductance counts the channels that are open along the current, with the atoms at rest. It's the most that this perfect periodic structure could pass, with ideal contacts, and isn't a resistivity: a real line conducts far less once it's longer than a mean free path, and roughness can scatter its surface's states most.", "method": "Plane-wave PAW DFT in VASP, in r²SCAN, PBEsol and RPBE, at 450 eV, with the datasets N, Si and Ni, about 13 Å of vacuum and no dipole correction. The structure is r²SCAN's, and in PBEsol and RPBE it's scaled evenly to that method's own bulk volume, without being relaxed again. The self-consistent run, which gives the work function, has a Gaussian smearing of 0.06 eV, and k-points that span 60 Å or more. In its fixed potential we took the bands and their slopes at 1363 k-points in r²SCAN, on a mesh that is 4 times as fine near the Fermi level. Our own script then continued each level linearly across its cell of that mesh, found the chemical potential at 300 K, and averaged the number of open channels over the electrons' energies. The bulk's values are calculated likewise, along the same direction. The nominal thickness is that of a layer that holds the conductor's atoms at the bulk's mean volume for an atom. The adsorption energy is over the bare film and half of a molecule of N2, at 0 K and with no zero-point energy, so a negative one binds. 1 fΩ m² is 10⁻¹⁵ Ω m², and one quantum is 77.5 µS.", "structure_found_by": "It's a flat cut through the crystal. It keeps r²SCAN's bulk lattice along its plane, in the shortest repeat. PBEsol relaxed all its atoms, both as cut and from a shaken start with no symmetry. The shaken one ended no lower, to within 4 meV, so r²SCAN then relaxed the other. Longer repeats and other packings weren't searched, so it needn't be the lowest form, and a real film might reconstruct or break up. One N atom in each repeat was then set on the upper face at 6 places in turn, and the whole film was shaken and relaxed in PBEsol. Those ended up to 0.04 eV apart, and r²SCAN relaxed the lowest, in any symmetry that it nearly had and that cost it no energy. It did the same for the next that was over 0.02 eV higher, and this is the lower of the two. Other coverages, other orders and starts beneath the face weren't tried. The cover has one atom in each repeat of the bare film, or 8.0 per nm². It's perfectly ordered, so it changes the bands but scatters nothing. Its atoms lie 3.8 Å apart, in rows that are 3.3 Å apart and run at 60° to [10-1] and 30° to [1-21]. r²SCAN's relaxation has 0.1 eV of smearing, and k-points that span 40 Å or more. With those it also tried a start with parallel moments and one with mixed signs. No moment of 0.1 μB stayed that lowers the cell by 3 meV, so the final runs start with no spin. r²SCAN was also searched again with its final run's settings, from parallel and mixed moments, and the lowest settled state is taken if it's over 3 meV lower, in that method alone and with no further relaxation. The bare film, with which it's compared, is magnetic in r²SCAN.", "tests": "Our sums gave free electrons' exact conductance within 1% in one, two and three dimensions, but they can miscount at a node or a small gap, usually upwards, unless the mesh there is very fine. Several metals' bulk conductances are within about 1% of those that a second code, our DFT code, gave by another method, and CoSi's and CuAl2's within 3%. A finer mesh moved most tested bulks' by at most about 1%. In seven films, of Cu, Ru, Mo, NiAl, MoP, CoSi and NbAs, a cutoff of 600 eV, 5 Å more vacuum, denser k-points or a finer mesh for the bands moved r²SCAN's conductance by at most 1.1%, its excess energy by 0.4% and its work function by 0.03 eV (0.7%). ", "lab_check": "The conductance hasn't been checked against measurements. The work functions missed our check, on 24 clean faces of ten elements, in films of 1.5 nm or more, against Derry, Kern and Worth's recommended values (as arXiv:1902.07811 quotes them). On average r²SCAN's were 0.28 eV (5.9%) off, PBEsol's 0.20 eV (4.2%) and RPBE's 0.41 eV (8.7%), mostly too low, where our mark was 5%. Their changes between faces were 38 to 43% off, against a mark of 35%, though about 89% had the right sign.", "doubts": ["Some of these results are doubtful; see the notes after them."], "results": {"r²SCAN": {"ballistic_conductance_along": {"[10-1]": {"in_quanta_of_2e2_over_h_per_nm_of_width": 3.37, "per_area_of_the_cross_section_per_fOhm_m2": 0.42, "the_bulk's_per_fOhm_m2": 0.551, "over_the_bulk's": 0.762, "over_the_bare_film's": 0.755, "quanta_with_the_chemical_potential_shifted_by_eV": {"-0.2": 4.06, "-0.1": 3.63, "+0.1": 3.26, "+0.2": 3.11}, "conductivity_over_the_bulk's_if_all_states_had_one_lifetime": 0.477}, "[1-21]": {"in_quanta_of_2e2_over_h_per_nm_of_width": 4.25, "per_area_of_the_cross_section_per_fOhm_m2": 0.529, "the_bulk's_per_fOhm_m2": 0.572, "over_the_bulk's": 0.926, "over_the_bare_film's": 0.956, "quanta_with_the_chemical_potential_shifted_by_eV": {"-0.2": 5.0, "-0.1": 4.55, "+0.1": 4.14, "+0.2": 4.02}, "conductivity_over_the_bulk's_if_all_states_had_one_lifetime": 0.749}}, "density_of_states_at_the_chemical_potential_per_eV_and_atom_of_the_conductor": 0.244, "the_bulk's_density_of_states": 0.272, "mean_of_the_two_faces'_work_functions_eV": 5.72, "adsorption_energy_eV_per_atom": 1.34}, "PBEsol": {"lengths_scaled_by": 1.0016, "ballistic_conductance_along": {"[10-1]": {"in_quanta_of_2e2_over_h_per_nm_of_width": 3.4, "per_area_of_the_cross_section_per_fOhm_m2": 0.423, "the_bulk's_per_fOhm_m2": 0.584, "over_the_bulk's": 0.725, "over_the_bare_film's": 0.646, "quanta_with_the_chemical_potential_shifted_by_eV": {"-0.2": 4.17, "-0.1": 3.74, "+0.1": 3.29, "+0.2": 3.16}, "conductivity_over_the_bulk's_if_all_states_had_one_lifetime": 0.435}, "[1-21]": {"in_quanta_of_2e2_over_h_per_nm_of_width": 4.31, "per_area_of_the_cross_section_per_fOhm_m2": 0.536, "the_bulk's_per_fOhm_m2": 0.608, "over_the_bulk's": 0.882, "over_the_bare_film's": 0.809, "quanta_with_the_chemical_potential_shifted_by_eV": {"-0.2": 5.13, "-0.1": 4.68, "+0.1": 4.21, "+0.2": 4.12}, "conductivity_over_the_bulk's_if_all_states_had_one_lifetime": 0.685}}, "density_of_states_at_the_chemical_potential_per_eV_and_atom_of_the_conductor": 0.267, "the_bulk's_density_of_states": 0.29, "mean_of_the_two_faces'_work_functions_eV": 5.64, "adsorption_energy_eV_per_atom": 1.14}, "RPBE": {"lengths_scaled_by": 1.0172, "ballistic_conductance_along": {"[10-1]": {"in_quanta_of_2e2_over_h_per_nm_of_width": 3.4, "per_area_of_the_cross_section_per_fOhm_m2": 0.416, "the_bulk's_per_fOhm_m2": 0.595, "over_the_bulk's": 0.699, "over_the_bare_film's": 0.618, "quanta_with_the_chemical_potential_shifted_by_eV": {"-0.2": 4.18, "-0.1": 3.78, "+0.1": 3.24, "+0.2": 3.1}, "conductivity_over_the_bulk's_if_all_states_had_one_lifetime": 0.404}, "[1-21]": {"in_quanta_of_2e2_over_h_per_nm_of_width": 4.29, "per_area_of_the_cross_section_per_fOhm_m2": 0.526, "the_bulk's_per_fOhm_m2": 0.62, "over_the_bulk's": 0.848, "over_the_bare_film's": 0.775, "quanta_with_the_chemical_potential_shifted_by_eV": {"-0.2": 5.12, "-0.1": 4.7, "+0.1": 4.16, "+0.2": 4.03}, "conductivity_over_the_bulk's_if_all_states_had_one_lifetime": 0.629}}, "density_of_states_at_the_chemical_potential_per_eV_and_atom_of_the_conductor": 0.283, "the_bulk's_density_of_states": 0.3, "mean_of_the_two_faces'_work_functions_eV": 5.51, "adsorption_energy_eV_per_atom": 1.53}}, "agreement_on_the_conductance_per_area": {"[10-1]": {"range_across_methods_as_percent_of_their_mean": 2, "it_is": "below the bulk's in every method"}, "[1-21]": {"range_across_methods_as_percent_of_their_mean": 2, "it_is": "below the bulk's in every method"}}, "inside_the_film": {"about": "In r²SCAN. The shares of the conductance along [10-1] weigh each state by its projections on the atoms' spheres, which favour d orbitals.", "layers": 6, "spacings_of_the_top_layers_in_the_bulk_and_here_A": [[0.777, 1.1], [0.777, 0.81], [1.554, 1.504]], "the_cover": {"atoms_per_nm2": 8.0, "height_over_the_conductor's_highest_atom_A": 0.68, "bonds_within_1.25_times_its_shortest_A": {"Si": [1.7], "Ni": [1.96]}, "percent_of_the_conductance": 23.8}, "percent_of_the_conductance_by_layer_from_the_top": [["Si", 7.9], ["Ni", 30.7], ["Si", 6.7], ["Si", 4.7], ["Ni", 20.4], ["Si", 5.8]]}, "structure_in_r²SCAN": {"repeat_A": [[3.8064, 0.0, 0.0], [1.9032, 3.2965, 0.0]], "currents'_directions": {"[10-1]": [1.0, 0.0, 0.0], "[1-21]": [0.0, -1.0, 0.0]}, "atoms_A": [["Si", -0.185, -0.103, 7.621], ["Ni", 3.611, 2.088, 8.279], ["Si", 1.704, 0.987, 9.096], ["Si", 3.654, 2.113, 10.6], ["Ni", 1.823, 1.056, 11.41], ["Si", -0.252, -0.142, 12.51], ["N", 1.1, 0.638, 13.188]]}, "notes_on_the_results": {"doubts": ["In r²SCAN the cover is unstable to its molecules at this coverage.", "Of the bare film. It has moments in r²SCAN, unlike the bulk in these runs. r²SCAN tends to overestimate a metal's moments, so they may be too large or spurious.", "Of the bare film. Only r²SCAN's values are of a state with spin, as the other methods' final runs have none, which is part of their spread.", "Of the bare film. ", "Of the bare film. In r²SCAN two starts ended in different states of the spins. "]}, "run_times": ["r²SCAN relaxation of a bulk crystal, in VASP, 2 runs (3 atoms): 15 to 37 s each on 16 vCPUs (Intel Xeon).", "r²SCAN bands of a bulk crystal, in VASP (3 atoms): 272 s on 32 vCPUs (AMD EPYC).", "PBEsol relaxation of a bulk crystal, in VASP, 2 runs (3 atoms): 10 to 131 s each on 16 vCPUs (AMD EPYC, Intel Xeon).", "PBEsol bands of a bulk crystal, in VASP (3 atoms): 109 s on 32 vCPUs (AMD EPYC).", "RPBE relaxation of a bulk crystal, in VASP, 2 runs (3 atoms): 12 to 18 s each on 16 vCPUs (AMD EPYC).", "RPBE bands of a bulk crystal, in VASP (3 atoms): 127 s on 32 vCPUs (AMD EPYC).", "PBEsol relaxation of a film, in VASP, 10 runs (6 to 7 atoms): 41 to 616 s each on 16 vCPUs (AMD EPYC, Intel Xeon).", "r²SCAN relaxation of a film, in VASP, 3 runs (6 to 7 atoms): 90 to 848 s each on 16 vCPUs (AMD EPYC, Intel Xeon).", "r²SCAN single point of a film, in VASP, 11 runs (6 to 7 atoms): 39 to 634 s each on 16 vCPUs (AMD EPYC, Intel Xeon).", "r²SCAN bands of a film, in VASP, 3 runs (6 to 7 atoms): 804 to 4,305 s each on 16 vCPUs (AMD EPYC).", "r²SCAN single point of a bulk crystal, in VASP (3 atoms): 130 s on 16 vCPUs (AMD EPYC).", "PBEsol bands of a film, in VASP, 2 runs (6 to 7 atoms): 396 to 2,283 s each on 16 vCPUs (AMD EPYC, Intel Xeon).", "PBEsol single point of a bulk crystal, in VASP (3 atoms): 58 s on 16 vCPUs (AMD EPYC).", "RPBE bands of a film, in VASP, 2 runs (6 to 7 atoms): 441 to 819 s each on 16 vCPUs (AMD EPYC).", "RPBE single point of a bulk crystal, in VASP (3 atoms): 33 s on 16 vCPUs (Intel Xeon).", "PBEsol relaxation of a film, in VASP, which ended unfinished (7 atoms): 942 s on 16 vCPUs (AMD EPYC).", "r²SCAN relaxation of a molecule, in VASP, 2 runs (2 atoms): 21 to 35 s each on 16 vCPUs (AMD EPYC).", "r²SCAN single point of a molecule, in VASP (2 atoms): 20 s on 16 vCPUs (AMD EPYC).", "PBEsol single point of a film, in VASP (6 atoms): 27 s on 16 vCPUs (AMD EPYC).", "PBEsol relaxation of a molecule, in VASP, 2 runs (2 atoms): 8 to 25 s each on 16 vCPUs (AMD EPYC, Intel Xeon).", "PBEsol single point of a molecule, in VASP (2 atoms): 11 s on 16 vCPUs (AMD EPYC).", "RPBE single point of a film, in VASP (6 atoms): 30 s on 16 vCPUs (AMD EPYC).", "RPBE relaxation of a molecule, in VASP, 2 runs (2 atoms): 7 to 18 s each on 16 vCPUs (AMD EPYC, Intel Xeon).", "RPBE single point of a molecule, in VASP (2 atoms): 19 s on 16 vCPUs (AMD EPYC)."]}